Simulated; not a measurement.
{"formula": "Ba2CuAsP", "space_group": "Pmmn", "property": "relaxed structure and formation energy", "method": {"name": "r²SCAN+rVV10", "program": "dft"}, "notes": ["A learned potential took the relaxation's first steps, and DFT finished it. No distortion of lower symmetry was looked for, except any that an order of spins or orbitals brings, so the crystal may be unstable against one.", "The hull is built from a list of measured and predicted phases of these elements, in the same method. Most of those were relaxed by a learned potential and then loosely by DFT, which in a few left the potential's cell as it was.", "In our tests the cohesive energies of 22 transition metals missed by 0.4 eV per atom on average, and a compound carries its elements' errors in proportion.", "The states at the Fermi level are averaged over about 0.1 eV.", "The formation energy is relative to bcc Ba, fcc Cu, grey As and black P (measured enthalpies usually start from red P or else from white P, which lies higher).", "Our list of phases has no other structure of this formula, so none was compared."], "caution": "Some of these results are doubtful; see the notes after them.", "structure": {"origin_choice": 2, "cell": {"a": 4.081, "b": 8.784, "c": 7.951}, "sites": [["Ba", "4e", 0.25, 0.0256, 0.2453], ["Cu", "2a", 0.25, 0.25, 0.601], ["As", "2a", 0.25, 0.25, 0.8975], ["P", "2b", 0.25, 0.75, 0.5362]], "relaxed_in": "r²SCAN+rVV10", "before_relaxation": {"source": "a calculated one from the Alexandria database", "space_group": "Pmmn", "origin_choice": 2, "cell": {"a": 4.134, "b": 8.894, "c": 8.035}, "sites": [["Ba", "4e", 0.25, 0.0242, 0.247], ["Cu", "2a", 0.25, 0.25, 0.5995], ["As", "2a", 0.25, 0.25, 0.8976], ["P", "2b", 0.25, 0.75, 0.5379]]}}, "values": {"formation_energy_eV_per_atom": -0.998, "energy_above_hull_meV_per_atom": 61, "cohesive_energy_eV_per_atom": 4.04, "band_gap_eV": 0.0, "states_at_fermi_level_per_eV_per_atom": 0.32, "unenhanced_sommerfeld_coefficient_mJ_per_K2_per_mol_of_atoms": 0.76, "density_g_per_cm3": 5.17, "volume_Å3_per_atom": 28.5, "magnetic_order": "none", "dimensions_of_bonding": 3, "is_polar": false, "nearest_neighbours_Å": {"Cu–P": 2.31, "Cu–As": 2.36, "Ba–P": 3.33}, "neighbours": {"Ba": "3 P (2 at 3.33 and 1 at 3.35 Å), 3 As (2 at 3.36 and 1 at 3.40 Å) and 3 Cu (2 at 3.39 and 1 at 3.45 Å) [BaP₃As₃ octahedron, angles 73 to 103°]", "Cu": "2 P at 2.31 Å and 1 As at 2.36 Å [CuP₂As trigonal plane]", "As": "1 Cu at 2.36 Å and 6 Ba (4 at 3.36 and 2 at 3.40 Å)", "P": "2 Cu at 2.31 Å (124° apart) and 6 Ba (4 at 3.33 and 2 at 3.35 Å)"}, "shortest_distances_of_other_pairs_Å": {"Ba–Ba": 3.94}, "lowest_mixture_of_other_formulas": [{"formula": "BaCuAs", "space_group": "P6_3/mmc", "share_of_atoms": 0.3, "formation_energy_eV_per_atom": -0.912, "structure_is_from": "the Materials Project"}, {"formula": "BaCuP", "space_group": "P6_3/mmc", "share_of_atoms": 0.3, "formation_energy_eV_per_atom": -0.897, "structure_is_from": "the Materials Project"}, {"formula": "Ba5As4", "space_group": "Cmce", "share_of_atoms": 0.225, "formation_energy_eV_per_atom": -1.375, "structure_is_by_analogy": true}, {"formula": "Ba3P4", "space_group": "Fdd2", "share_of_atoms": 0.175, "formation_energy_eV_per_atom": -1.186, "structure_is_from": "the Materials Project"}], "energy_above_that_mixture_meV_per_atom": 61}, "notes_on_the_results": {"notes": ["In a separate calculation of its elastic constants at 0 K, a strain lowered the structure's energy, so it came out mechanically unstable. These values are for it undistorted.", "Through its 3 As and 3 P, Ba shares faces with 2 Ba, edges with 6 Ba and 3 Cu, and corners with 12 Ba (Ba–P/As–Ba 117 to 142°) and 3 Cu. Through its 1 As and 2 P, Cu shares edges with 6 Ba, and corners with 6 Ba and 2 Cu (Cu–P–Cu 124°).", "No lower state came from starting with parallel or opposed spins."], "on_the_method": {"known_error": "On compounds with a large volume per atom in our tests, it missed measured formation enthalpies by 0.06 eV per atom and volumes by 1.7% on average. Its competing phases and elements may have used any of our builds. Put on one zero, their energies agreed within 0.13 meV per atom in nine of ten, but about one magnetic run in fifty ended in another state."}}, "run_times": {"relaxation_and_ground_state": ["The learned potential PET-MAD, first guess at the structure, which DFT may not use (10 atoms): 15 s on 4 vCPUs (AMD EPYC).", "r²SCAN+rVV10 single point, 6 runs (10 atoms): from 13 s (108 k-points, light settings) to 29 s (108 k-points, spin-polarised, light settings) on 4 vCPUs (AMD EPYC), summing to 1.9 min.", "r²SCAN+rVV10 single point, 5 runs: from 9 s (10 atoms, 288 k-points) to 23 s (20 atoms, 72 k-points, spin-polarised, light settings) on 16 vCPUs (AMD EPYC), summing to 84 s.", "r²SCAN+rVV10 relaxation (10 atoms, 144 k-points, 5 steps): 14 s on 16 vCPUs (AMD EPYC).", "r²SCAN+rVV10 single point with band energies (10 atoms, 168 k-points, bands at 158 k-points): 7 s on 16 vCPUs (AMD EPYC).", "Together these used 37 vCPU-minutes."]}}